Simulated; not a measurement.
{"formula": "Y3Co8Cu", "space_group": "R3m", "property": "relaxed structure and formation energy", "method": {"name": "r²SCAN", "program": "dft", "known_error": "On magnetic metals in our tests, it missed measured formation enthalpies by 0.08 eV per atom and volumes by 2% on average. Its competing phases and elements may have used any of our builds. Put on one zero, their energies agreed within 0.13 meV per atom in nine of ten, but about one magnetic run in fifty ended in another state."}, "notes": ["A learned potential took the relaxation's first steps, and DFT finished it. No distortion of lower symmetry was looked for, except any that an order of spins or orbitals brings, so the crystal may be unstable against one.", "The hull is built from a list of measured and predicted phases of these elements, in the same method. Most of those were relaxed by a learned potential and then loosely by DFT, which in a few left the potential's cell as it was.", "In our tests the cohesive energies of 22 transition metals missed by 0.4 eV per atom on average, and a compound carries its elements' errors in proportion.", "The states at the Fermi level are averaged over about 0.1 eV.", "A label such as Y1 counts that element's sites, in the structure's order.", "The formation energy is relative to hcp Y (ferromagnetic in r²SCAN, unlike the real metal; the moments lower that metal by about 40 meV per Y atom), ferromagnetic fcc Co (lower in r²SCAN than its usual form) and fcc Cu.", "Our list of phases has no other structure of this formula, so none was compared.", "r²SCAN puts the magnetic metals Cr, Fe and Co too low in energy beside many of their compounds, so one that has been made can seem unstable, most of all where that element is among its competing phases. In our tests, the formation energies of CoSb, Co₂P, Zr₂Co, HfCo₂, FeGe, FeSi and Cr₃Si lay about 0.1 to 0.2 eV per atom above measured ones, but those of Pt's alloys with Cr or Fe (CrPt₃, FePt, FePt₃ and Fe₃Pt) lay about as far below.", "r²SCAN can give a metal moments that are too large, or that the real one lacks, and can choose the wrong order."], "values": {"formation_energy_eV_per_atom": -0.041, "energy_above_hull_meV_per_atom": 100, "cohesive_energy_eV_per_atom": 4.55, "band_gap_eV": 0.0, "states_at_fermi_level_per_eV_per_atom": 0.85, "unenhanced_sommerfeld_coefficient_mJ_per_K2_per_mol_of_atoms": 2.01, "density_g_per_cm3": 7.6, "volume_Å3_per_atom": 14.6, "magnetic_order": "ferromagnetic", "kind_of_order_is_decided_in_this_method": true, "net_moment_μB_per_formula_unit": 10.13, "dimensions_of_bonding": 3, "is_polar": true, "nearest_neighbours_Å": {"Co–Co": 2.43, "Co–Cu": 2.74, "Y–Co": 2.75}, "neighbours": {"Y1": "12 Co (3 at 2.75, 3 at 2.92 and 6 at 2.95 Å), 3 Cu at 2.98 Å and 1 Y at 3.17 Å", "Y2": "12 Co (3 at 2.93, 6 at 2.96 and 3 at 2.97 Å) and 4 Y (3 at 3.14 and 1 at 3.17 Å)", "Y3": "12 Co (6 at 2.84, 3 at 2.98 and 3 at 3.17 Å), 1 Cu at 2.95 Å and 3 Y at 3.14 Å", "Co1": "6 Co (3 at 2.43 and 3 at 2.48 Å), 3 Cu at 2.90 Å and 3 Y at 2.92 Å [icosahedron]", "Co2": "6 Co (3 at 2.51 and 3 at 2.53 Å) and 6 Y (3 at 2.93 and 3 at 2.98 Å) [icosahedron]", "Co3": "6 Co (3 at 2.43, 1 at 2.51 and 2 at 2.56 Å), 4 Y (1 at 2.75, 2 at 2.84 and 1 at 2.97 Å) and 2 Cu at 2.97 Å [icosahedron]", "Co4": "6 Co at 2.48 to 2.53 Å, 1 Cu at 2.74 Å and 5 Y (2 at 2.95, 2 at 2.96 and 1 at 3.17 Å) [icosahedron]", "Cu": "12 Co (3 at 2.74, 3 at 2.90 and 6 at 2.97 Å) and 4 Y (1 at 2.95 and 3 at 2.98 Å)"}, "lowest_mixture_of_other_formulas": [{"formula": "Y3Co8", "space_group": "Im-3m", "share_of_atoms": 0.715, "formation_energy_eV_per_atom": -0.14, "structure_is_by_analogy": true}, {"formula": "YCo11", "space_group": "I4_1/amd", "share_of_atoms": 0.16, "formation_energy_eV_per_atom": -0.06, "structure_is_from": "our own calculations"}, {"formula": "YCu2", "space_group": "Imma", "share_of_atoms": 0.125, "formation_energy_eV_per_atom": -0.244, "structure_is_from": "the Materials Project"}], "energy_above_that_mixture_meV_per_atom": 100}, "structure": {"cell": {"a": 4.993, "c": 24.336}, "sites": [["Y", "3a", 0, 0, 0], ["Y", "3a", 0, 0, 0.1301], ["Y", "3a", 0, 0, 0.5141], ["Co", "3a", 0, 0, 0.3151], ["Co", "3a", 0, 0, 0.8171], ["Co", "9b", 0.1623, 0.8377, 0.9027], ["Co", "9b", 0.1673, 0.8327, 0.398], ["Cu", "3a", 0, 0, 0.6352]], "relaxed_in": "r²SCAN", "before_relaxation": {"source": "a calculated one from the Alexandria database", "space_group": "R3m", "cell": {"a": 4.997, "c": 24.452}, "sites": [["Y", "3a", 0, 0, 0], ["Y", "3a", 0, 0, 0.1293], ["Y", "3a", 0, 0, 0.5139], ["Co", "3a", 0, 0, 0.3167], ["Co", "3a", 0, 0, 0.8177], ["Co", "9b", 0.1662, 0.8338, 0.9026], ["Co", "9b", 0.1682, 0.8318, 0.3988], ["Cu", "3a", 0, 0, 0.6352]]}}, "run_times": {"relaxation_and_ground_state": ["The learned potential PET-OMat, first guess at the structure, which DFT may not use (12 atoms): 23 s on 4 vCPUs (Intel Xeon).", "r²SCAN single point, 4 runs (12 atoms, spin-polarised): from 82 s (64 k-points) to 3.2 min (196 k-points, light settings) on 4 vCPUs (Intel Xeon), summing to 9.6 min.", "r²SCAN single point, 2 runs (24 atoms, spin-polarised): 66 s (98 k-points, light settings) and 4.8 min (256 k-points) on 16 vCPUs (Intel Xeon).", "r²SCAN relaxation, 5 runs (spin-polarised): from 22 s (12 atoms, 256 k-points, 7 steps) to 1.9 min (24 atoms, 128 k-points, 12 steps) on 16 vCPUs, summing to 4.6 min.", "r²SCAN single point, 8 runs (12 atoms, light settings): from 24 s (196 k-points) to 1.7 min (196 k-points, spin-polarised) on 4 vCPUs (Intel Xeon), summing to 8.2 min.", "r²SCAN single point, 14 runs (spin-polarised): from 15 s (24 atoms, 98 k-points, light settings) to 2.1 min (24 atoms, 128 k-points, light settings) on 16 vCPUs, summing to 10 min.", "r²SCAN single point with band energies (12 atoms, 512 k-points, bands at 150 k-points, spin-polarised): 45 s on 16 vCPUs (Intel Xeon).", "Together these used 6.9 vCPU-hours."]}}